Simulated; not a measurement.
{"step": "CH3CH2CH3* → CH3CH2CH2* + H*", "face": "NiSi(111)", "about": "Part of a network of reactions for the thermal atomic layer deposition of NiSi on itself. The slab was cut from the crystal at rev-vdW-DF2's lattice (a = 5.156, b = 3.364, c = 5.600 Å), and is 8.2 Å thick, with its lowest 57% of atoms held and Ni and Si outermost. In rev-vdW-DF2 it had the lowest surface energy, by only 1 to 3%, of 39 endings of 9 low-index faces that aren't polar, each in its smallest cell, at chemical potentials midway between those of the film's equilibria with its two neighbouring solids. In rev-vdW-DF2's tests of this slab with Cl, CO and an adatom, a finer k-mesh than the energies' moved an energy of adsorption by up to 0.01 eV (0.8%), a wider cell (where the site was the same) by 0.009 eV (0.7%), and more held layers by 0.03 eV (2.3%), where the percentages are of those energies' mean size.", "method": "Plane-wave PAW DFT in our DFT code. rev-vdW-DF2 made the structures and vibrations, from starts that learned potentials proposed, and r²SCAN+rVV10, optB88-vdW and RPBE are single points on those structures. optB88-vdW is close kin to rev-vdW-DF2, so their agreement shows little, and RPBE has no dispersion, so it binds large fragments too weakly. A star marks what is adsorbed. Each fragment is alone in its cell on a clean face, where a film that grows is crowded and rough. Energies are electronic, with no zero-point energy unless they say so. The slab is Ni42Si48, with its lowest 51 atoms held, in a cell of 1.16 nm² by 27.5 Å, with a dipole correction. Its k-mesh is 2×2 shifted for structures and 3×3 shifted for energies, which are extrapolated from a Gaussian smearing of 0.2 eV. Each energy had a search for lower electronic states. rev-vdW-DF2's also tested for a magnet, and the other methods have spin only where it found one. Wavenumbers are with the slab held still, so by the reduced mass the stretch of a bond to one of its atoms is too low, by up to about half where that atom is much the lighter. Reactants and products are each at their lowest found, and apart, from runs that aren't among those timed here. Free molecules and solids were relaxed in rev-vdW-DF2 too, in cells and meshes of their own, and each method has one cutoff for them and the slab. Atoms count as bonded within 1.22 times the sum of their covalent radii plus 0.1 Å, and hollows of different stacking aren't told apart.", "search": "The learned potential PET-MAD began 18 scans and 40 guesses with the bonds half made, and refined the lowest, which it also tried at 24 other places. Another learned potential climbed from 32 copies of the lowest tops. DFT tried 3 of the lowest paths, and a lower one may exist. Moves between sites and conformers are taken to be faster than the step. One calculator jumped between all these structures, which is the likely cause of any warning on its trajectory's energy.", "known_errors": ["Against 15 barriers of small molecules on Ru, Rh, Ir and NiAl, derived from measurements (three are those of functionals that match molecular beams, one of them RPBE), the mean absolute error was 0.41 eV (46% of the mean size) in rev-vdW-DF2, 0.50 (55%) in r²SCAN+rVV10, 0.35 (39%) in optB88-vdW and 0.16 (18%) in RPBE. On average rev-vdW-DF2 put the 7 from the gas 0.56 eV (77%) too low, the 5 splittings on the surface 0.29 eV (31%) too low and the 3 recombinations 0.28 eV (22%) too high. In rev-vdW-DF2, 29 differences between them of over 0.2 eV (0.87 on average) were 58% off, and 86% had the right sign. So rev-vdW-DF2 missed our pass mark (0.2 eV and 25%, with differences under 50% off and 85% right in sign). RPBE met it. Trends between faces are barely tested. No measured case had a halogen, a precursor or a large ligand, or was on Mo or a silicide.", "A random 162 steps were searched again on PET-MAD alone, about three times as hard and from another seed. In rev-vdW-DF2 its top was over 0.1 eV lower (about 14% of a typical barrier) in 24, and that much higher in 11. Only 10 of the lower ones were converged saddles that lead to the products, and those were at most 0.5 eV lower.", "As a test of the program alone, VASP made r²SCAN+rVV10 single points on the same structures for 1099 steps of smaller fragments without spin. Its barriers differed from our DFT code's by a mean 0.004 eV (0.6% of their mean size), and by at most 0.03."], "outcome": "The top is a saddle that was converged on DFT's forces, with a negative curvature along its mode. DFT relaxations from its two sides gave the structures before and after it. Those could stop at 0.05 eV/Å, so either may be a shelf and no true minimum.", "top_above_the_reactants_eV": {"rev-vdW-DF2": 1.17, "r²SCAN+rVV10": 1.05, "optB88-vdW": 1.3, "RPBE": 1.3, "range": "0.25 eV, 21% of their mean size (0.25 eV without RPBE)"}, "top_above_the_free_molecule_eV": {"rev-vdW-DF2": 0.83, "r²SCAN+rVV10": 0.7, "optB88-vdW": 0.88, "RPBE": 1.48, "range": "0.78 eV, 80% of their mean size (0.18 eV without RPBE)", "signs": "agree"}, "reaction_energy_eV": {"rev-vdW-DF2": -0.87, "r²SCAN+rVV10": -1.09, "optB88-vdW": -0.85, "RPBE": -0.74, "range": "0.35 eV, 39% of their mean size (0.24 eV without RPBE)", "signs": "agree"}, "rates": {"about": "By transition-state theory, at kT/h over the highest in free energy of the top and the two sides, with no tunnelling, diffusion or count of equivalent paths. Where two fragments meet, a constant is per site, and is to be multiplied by both coverages. The adsorbate's atoms vibrate harmonically on a rigid slab, with imaginary modes and those under 50 cm⁻¹ raised to that, which understates the entropy of what is loosely bound.", "°C": [200, 300, 400], "forward": {"rev-vdW-DF2_zero_point_change_to_the_top_eV": -0.14, "rev-vdW-DF2_prefactor_over_the_top_at_300_°C_per_s": "6.2e+11", "log10_rate_constant_per_s": {"rev-vdW-DF2": [0.9, 2.8, 4.2], "r²SCAN+rVV10": [2.1, 3.8, 5.0], "optB88-vdW": [-0.6, 1.6, 3.2], "RPBE": [-0.5, 1.6, 3.2], "range": [2.7, 2.2, 1.8], "range_without_RPBE": [2.7, 2.2, 1.8]}}, "backward": {"rev-vdW-DF2_zero_point_change_to_the_top_eV": -0.07, "rev-vdW-DF2_prefactor_over_the_top_at_300_°C_per_s": "1.6e+13", "log10_rate_constant_per_s": {"rev-vdW-DF2": [-7.8, -4.1, -1.5], "r²SCAN+rVV10": [-9.0, -5.1, -2.3], "optB88-vdW": [-9.0, -5.1, -2.3], "RPBE": [-7.8, -4.1, -1.5], "range": [1.2, 1.0, 0.8], "range_without_RPBE": [1.2, 1.0, 0.8]}}, "from_the_gas": {"about": "Of an ideal gas that is trapped at every collision, and then either leaves or takes this step, on 15 sites a nm².", "collisions_per_site_and_s_at_10_Pa": [12000.0, 11000.0, 10000.0], "log10_chance_per_collision": {"rev-vdW-DF2": [-10.9, -9.5, -8.4], "r²SCAN+rVV10": [-9.5, -8.3, -7.4], "optB88-vdW": [-11.5, -10.0, -8.8], "RPBE": [-17.9, -15.2, -13.3], "range": [8.4, 6.9, 5.9], "range_without_RPBE": [2.0, 1.7, 1.4]}}}, "in_rev-vdW-DF2": {"apart": {"CH3CH2CH3*": "no bond to the slab", "CH3CH2CH2*": "C to 1 Si", "H*": "H to 1 Si"}, "along_the_path": {"before": {"eV_against_the_top_on_the_structures_mesh": -1.12, "parting_C8–H11_Å": 1.1, "bonded": "no bond to the slab"}, "top": {"eV_against_the_top_on_the_structures_mesh": 0.0, "parting_C8–H11_Å": 1.45, "bonded": "C to 1 Si; H to 1 Si"}, "after": {"eV_against_the_top_on_the_structures_mesh": -1.44, "parting_C8–H11_Å": 2.97, "bonded": "C to 1 Si; H to 1 Ni and 1 Si"}}, "at_the_top": {"bonds_to_the_slab_Å": {"C8–Si(s)": [2.17], "H11–Si(s)": [1.69]}, "own_bonds_Å": {"C1–C5": 1.53, "C5–C8": 1.52}, "bader_charge_e": -0.3, "bader_charges_e": {"C1": 0.03, "C5": 0.06, "C8": -0.39}, "work_function_eV": {"clean": 4.92, "with_it": 4.31}, "largest_move_of_a_slab_atom_Å": 0.11, "wavenumbers_cm-1": "1206i 23 40 62 150 164 231 246 465 670 719 787 884 953 1018 1070 1108 1175 1275 1299 1349 1364 1433 1446 1453 1542 2894 2921 2939 2940 2962 3006 3014", "structure_Å": "C1 0.00 0.00 4.28; H2 0.89 0.31 4.85; H3 -0.45 -0.87 4.79; H4 -0.73 0.83 4.31; C5 0.38 -0.34 2.83; H6 1.13 -1.15 2.82; H7 0.86 0.53 2.35; C8 -0.83 -0.77 2.02; H9 -1.56 0.05 1.84; H10 -1.41 -1.57 2.51; H11 -0.43 -1.85 1.14; Si(s) -0.42 -0.72 -0.11"}}, "notes": ["In RPBE the reactant lies above the free molecule at this structure, so that method's rates here mean little.", "No barrier was sought between the gas and its adsorbed state."], "run_times": ["a search for a fragment's poses with the learned potential PET-MAD (101 atoms): 492 s on 16 vCPUs (AMD EPYC).", "a search for a step's saddles with the learned potential PET-MAD (101 atoms): 1,054 s on 16 vCPUs (AMD EPYC).", "rev-vdW-DF2 search for a saddle and its ends in our DFT code, with the learned potential PET-MAD choosing the steps (101 atoms): 1,290 s on 16 vCPUs (AMD EPYC).", "rev-vdW-DF2 relaxation of a slab in our DFT code (90 atoms): 40 s on 16 vCPUs (AMD EPYC).", "rev-vdW-DF2 single point on a slab in our DFT code, with a search for lower electronic states, 3 runs (90 to 101 atoms): 25 to 311 s each on 16 vCPUs (AMD EPYC).", "r²SCAN+rVV10 single point on a slab in our DFT code, with a search for lower electronic states, 2 runs (90 to 101 atoms): 171 to 224 s each on 16 vCPUs (AMD EPYC).", "optB88-vdW single point on a slab in our DFT code, with a search for lower electronic states, 2 runs (90 to 101 atoms): 38 to 73 s each on 16 vCPUs (AMD EPYC).", "RPBE single point on a slab in our DFT code, with a search for lower electronic states, 2 runs (90 to 101 atoms): 40 to 71 s each on 16 vCPUs (AMD EPYC).", "searches for saddles and their ends with a learned potential, and not DFT (101 atoms): 28 s on one shared H100.", "rev-vdW-DF2 force constants of an adsorbate by finite differences in our DFT code, 2 runs (101 atoms): 487 to 760 s each on 16 vCPUs (AMD EPYC)."]}